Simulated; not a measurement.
{"formula": "Rh4InSb3", "space_group": "Pm", "property": "Mössbauer parameters", "of": {"nucleus": "121Sb"}, "method": {"name": "r²SCAN", "program": "dft", "known_error": "In our tests its isomer shifts missed 16 measured ones by 0.5 mm/s on average, and its quadrupole couplings missed 83 measured ones of various elements, three of them Sb's, by 10% in the median."}, "notes": ["The parameters are for atoms at rest. Velocities are for the γ ray of 37.13 keV. The coupling is eQVzz, for the ground level's tabulated quadrupole moment Q of −543 mb (Stone, IAEA, INDC(NDS)-0833, 2021). A site's number counts its element's sites in the structure's order.", "The isomer shift is against InSb, from the density at the nucleus by a straight line that is fitted to the measured shifts of 16 sites. In our tests that line put InSb itself at +0.47 mm/s, and not at zero. How well it ranks similar crystals hasn't been tested.", "Spin–orbit coupling is left out, which can move the gradients at and beside In and Sb. In our tests it moved some heavy elements' by next to nothing, and Bi's in Bi₂Se₃ by over half.", "Where the asymmetry is near 1, the signs and Vzz's axis say little."], "values": {"sites": {"Sb1": {"isomer_shift_mm_per_s": 1.36, "quadrupole_coupling_mm_per_s": -5.19, "Vzz_1e21_V_per_m2": 11.8, "asymmetry": 0.81, "Vzz_axis": "at 87° to its shortest bond (to Rh)"}, "Sb2": {"isomer_shift_mm_per_s": 1.26, "quadrupole_coupling_mm_per_s": 3.3, "Vzz_1e21_V_per_m2": -7.54, "asymmetry": 0.63, "Vzz_axis": "towards a neighbouring Rh"}, "Sb3": {"isomer_shift_mm_per_s": 1.36, "quadrupole_coupling_mm_per_s": -5.3, "Vzz_1e21_V_per_m2": 12.1, "asymmetry": 0.9, "Vzz_axis": "at 83° to its shortest bond (to Rh)"}}, "mean_isomer_shift_mm_per_s": 1.32}, "structure": {"cell": {"a": 5.845, "b": 3.881, "c": 6.56, "beta": 89.99}, "sites": [["Rh", "1a", 0, 0, 0], ["Rh", "1a", 0.4918, 0, 0.0874], ["Rh", "1b", 0.0152, 0.5, 0.6035], ["Rh", "1b", 0.5023, 0.5, 0.5129], ["In", "1a", 0.7996, 0, 0.3891], ["Sb", "1a", 0.3013, 0, 0.7109], ["Sb", "1b", 0.1943, 0.5, 0.2215], ["Sb", "1b", 0.7054, 0.5, 0.8876]], "relaxed_in": "r²SCAN", "starting_structure": "a guess, made by putting other elements into another crystal's structure, and relaxing or resizing it with learned potentials"}, "ground_state": {"method": "r²SCAN", "program": "dft", "energy_above_hull_meV_per_atom": 0, "magnetic_order": "none"}, "notes_on_the_results": {"notes": ["By Löwdin's projections, Sb1's valence shell holds 1.55 s and 3.15 p electrons, of which the p orbital along the axis of Vzz holds 1.00 electrons, and the two across it 1.08 each on average; Sb2's valence shell holds 1.55 s and 3.22 p electrons, of which the p orbital along the axis of Vzz holds 1.11 electrons, and the two across it 1.06 each on average; Sb3's valence shell holds 1.56 s and 3.21 p electrons, of which the p orbital along the axis of Vzz holds 1.01 electrons, and the two across it 1.10 each on average. These counts move charge from anions to cations, so they compare only between sites with like neighbours, and to about 0.03 electron. In our tests an imbalance of under 0.2 electron followed the gradient poorly. In a few test crystals an s electron was worth about −19 mm/s of shift, and a p electron +1."]}, "run_times": {"this_property": ["r²SCAN single point with electric field gradients, 2 runs (8 atoms): 32 s (1,232 k-points) and 77 s (2,700 k-points) on 16 vCPUs (AMD EPYC).", "r²SCAN single point (8 atoms, 600 k-points): 25 s on 16 vCPUs (AMD EPYC).", "Together these used 36 vCPU-minutes."]}}